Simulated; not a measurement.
{"fragment": "Al(CH3CH(CH2)CH3)", "formula": "AlC4H9", "abbreviations": {"CH3CH(CH2)CH3": "isobutyl, C4H9"}, "face": "Ni₂Al₃(10-11)", "about": "Part of a network of reactions for the thermal atomic layer deposition of Ni2Al3 on itself. The slab was cut from the crystal at rev-vdW-DF2's lattice (a = 4.023, c = 4.895 Å), and is 8.5 Å thick, with its lowest 56% of atoms held and Al outermost. In rev-vdW-DF2 it had the lowest surface energy of 27 endings of 9 low-index faces that aren't polar, each in its smallest cell, at chemical potentials midway between those of the film's equilibria with its two neighbouring solids. In rev-vdW-DF2's tests of this slab with Cl, CO and an adatom, a finer k-mesh than the energies' moved an energy of adsorption by up to 0.01 eV (0.9%), a wider cell (where the site was the same) by 0.01 eV (0.9%), and more held layers by 0.04 eV (2.9%), where the percentages are of those energies' mean size.", "method": "Plane-wave PAW DFT. rev-vdW-DF2 made the structures and vibrations, from starts that learned potentials proposed, and r²SCAN+rVV10, optB88-vdW and RPBE are single points on those structures. optB88-vdW is close kin to rev-vdW-DF2, so their agreement shows little, and RPBE has no dispersion, so it binds large fragments too weakly. A star marks what is adsorbed. Each fragment is alone in its cell on a clean face, where a film that grows is crowded and rough. Energies are electronic, with no zero-point energy unless they say so. The slab is Al60Ni30, with its lowest 50 atoms held, in a cell of 1.21 nm² by 27.5 Å, with a dipole correction. Its k-mesh is 2×2 shifted for structures and 3×3 for energies, which are extrapolated from a Gaussian smearing of 0.2 eV. Each energy had a search for lower electronic states. rev-vdW-DF2's also tested for a magnet, and the other methods have spin only where it found one. Free molecules and solids were relaxed in rev-vdW-DF2 too, in cells and meshes of their own, and each method has one cutoff for them and the slab. Atoms count as bonded within 1.22 times the sum of their covalent radii plus 0.1 Å, and hollows of different stacking aren't told apart. Wavenumbers are with the slab held still, so by the reduced mass the stretch of a bond to one of its atoms is too low, by up to about half where that atom is much the lighter.", "search": "The learned potential PET-MAD relaxed 112 starts, which were made by docking it at random sites. It then tried 96 changes to the lowest. Another learned potential relaxed 144 more starts. DFT relaxed 4 of the proposed structures.", "known_errors": ["Against 9 binding energies of H, O and small molecules on Ru, Rh and Ir, derived from measurements, the mean absolute error was 0.33 eV (29% of the mean size) in rev-vdW-DF2, 0.49 (43%) in r²SCAN+rVV10, 0.33 (29%) in optB88-vdW and 0.29 (25%) in RPBE. In rev-vdW-DF2, all of them were too strong. RPBE's error is mostly that of NH₃ and two alkanes, which it binds too weakly or not at all. In rev-vdW-DF2, 7 differences between them of over 0.2 eV (0.61 on average) were 25% off, and 100% had the right sign. So rev-vdW-DF2 missed our pass mark (0.2 eV and 25%, with differences under 50% off and 85% right in sign). Trends between faces are barely tested. No measured case had a halogen, a precursor or a large ligand, or was on Mo or a compound.", "In all 26 whole reactions that were checked against tabulated enthalpies (of metal halides, carbonyls and RuO₄), all four methods put the way from the gaseous precursor to the film too far uphill, by a mean 1.6 to 1.9 eV a molecule (47% to 57% of the mean size). Their spread doesn't show this error, and how it's shared among the steps is unknown.", "A random 75 early fragments were searched again, about three times as hard and from another seed. In rev-vdW-DF2 that found a state over 0.1 eV lower (3% of a mean formation energy) in 6 of them, by at most 0.8 eV. The larger ones among them had had about 50 to 65 starts on PET-MAD, where later ones have 112."], "formation_energy_eV": {"reaction": "Al(solid) + 4 CH4(g) → Al(CH3CH(CH2)CH3)* + 3.5 H2(g)", "rev-vdW-DF2": 1.71, "r²SCAN+rVV10": 2.01, "optB88-vdW": 1.54, "RPBE": 2.69, "range": "1.15 eV, 58% of their mean size (0.47 eV without RPBE)", "signs": "agree"}, "in_rev-vdW-DF2": {"bonded": "Al to 4 Al", "bonds_to_the_slab_Å": {"Al1–Al(s)": [2.58, 2.65, 2.67, 2.68]}, "own_bonds_Å": {"Al1–C2": 2.0, "C2–C5": 1.54, "C5–C7": 1.53, "C5–C11": 1.53}, "bader_charge_e": "not given, as its basins were doubtful", "work_function_eV": {"clean": 3.87, "with_it": 3.9}, "largest_move_of_a_slab_atom_Å": 0.24, "wavenumbers_cm-1": "30 40 58 106 110 179 198 228 235 268 344 363 481 583 646 783 893 939 942 993 997 1139 1159 1176 1278 1308 1339 1355 1391 1420 1428 1434 1448 2862 2882 2893 2918 2959 2963 2968 2998 2999", "poses_and_their_eV_above_it_on_the_structures_mesh": [["Al to 4 Al", 0.0], ["Al to 4 Al", 0.02]], "structure_Å": "Al1 0.00 0.00 1.87; C2 0.15 0.30 3.85; H3 0.69 -0.57 4.26; H4 -0.87 0.25 4.25; C5 0.83 1.61 4.29; H6 0.83 1.62 5.40; C7 2.29 1.67 3.84; H8 2.36 1.68 2.73; H9 2.86 0.80 4.19; H10 2.79 2.58 4.21; C11 0.06 2.84 3.82; H12 0.06 2.89 2.71; H13 0.52 3.77 4.19; H14 -0.99 2.81 4.14; Al(s) -1.70 1.03 0.08; Al(s) 1.72 -1.01 0.09; Al(s) 0.98 1.64 0.04; Al(s) -0.98 -1.65 0.15"}, "run_times": ["a search for a fragment's poses with the learned potential PET-MAD (104 atoms): 1,068 s on 16 vCPUs (Intel Xeon).", "relaxations with a learned potential, and not DFT (104 atoms): 16 s on one shared H100.", "rev-vdW-DF2 relaxation of a slab, 5 runs (90 to 104 atoms): 31 to 392 s each on 16 vCPUs (AMD EPYC, Intel Xeon).", "rev-vdW-DF2 single point on a slab, with a search for lower electronic states, 3 runs (90 to 104 atoms): 22 to 587 s each on 16 vCPUs (AMD EPYC, Intel Xeon).", "r²SCAN+rVV10 single point on a slab, with a search for lower electronic states, 2 runs (90 to 104 atoms): 159 to 209 s each on 16 vCPUs (AMD EPYC, Intel Xeon).", "optB88-vdW single point on a slab, with a search for lower electronic states, 2 runs (90 to 104 atoms): 75 to 123 s each on 16 vCPUs (Intel Xeon).", "RPBE single point on a slab, with a search for lower electronic states, 2 runs (90 to 104 atoms): 49 to 205 s each on 16 vCPUs (AMD EPYC, Intel Xeon).", "rev-vdW-DF2 force constants of an adsorbate by finite differences in the DFT code, 3 runs (104 atoms): 389 to 1,444 s each on 16 vCPUs (AMD EPYC, Intel Xeon)."]}